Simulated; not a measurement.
{"property": "hyperfine couplings of a paramagnetic defect, as ESR and ENDOR would see them", "host": "rock-salt MgO", "formula": "MgO", "defect": "N on a site of O next to N on a site of O", "symbol": "N_O–N_O", "charge": -1, "spin_S": "1/2", "method": "Every coupling is calculated by DFT, and not measured, in the plane-wave PAW program VASP 6.6.1 (a patched build), with the tensors as in Szász, Hornos, Marsman and Gali (Phys. Rev. B 88, 075202). Each is under its method's name: the screened hybrid HSE06; DD-PBE0, an unscreened hybrid with a share of 1/ε∞ = 0.333 of exact exchange (with ε∞ from r²SCAN in our DFT code); the meta-GGA r²SCAN; or the GGA PBEsol. With less exact exchange a trapped carrier tends to spread further. The cell has 160 sites, on r²SCAN's lattice from our DFT code, with the Γ point alone, a cutoff of 405 eV and the PAW files Mg_pv, N and O. The starting structure and the spin came from an earlier search over sites, shapes and spins, in r²SCAN and HSE06 in our DFT code. HSE06 relaxed it at that spin, aiming at forces under 0.05 eV/Å. Each method was then made self-consistent at that one structure and spin, from HSE06's orbitals. The contact term includes VASP's perturbative term for the core's polarisation at N and O, which VASP finds with a GGA's potential in every method. It leaves out the frozen core's polarisation at Mg. The calculation is scalar-relativistic, with no spin–orbit coupling, and so has no g shift and no orbital term. It has no vibrations either. Nuclear spins, moments and abundances are from EasySpin's table, after Stone (IAEA INDC(NDS)-0658 and 0650).", "lab_check": "For nuclei other than transition-metal guests' own, the method passed its check against 73 measured couplings of 45 centres: HSE06's median error in a coupling's size was 7%, with 65 within 30%. DD-PBE0's was 7%, r²SCAN's 10% and PBEsol's 19%. HSE06's median error in 16 measured quadrupole couplings' sizes was 8%, and 58 of 71 centres had the point group of their source's model. Signs weren't checked, and many of the measured values were read from abstracts or from others' tables. Another 8 measured centres have no finished calculation.", "known_error": "In tests in HSE06 on a few centres, the largest coupling of the atom with the most spin changed by up to 7% in a cell twice as large (5 centres, in SiC, AlN, Si₃N₄ and HfO₂), by up to 3% with a higher cutoff and finer grids (9 centres), and by under 1% when relaxed further (10). In the first two of those tests, weaker couplings changed by up to 11% and 6%. All of those were at the Γ point. For five more centres in smaller cells of InGaZnO₄, In₂O₃ and ZnO, three of them at a mean-value point, the higher cutoff and finer grids changed none by over 4%. In narrower gaps the spin reaches further, and the errors are larger: for Se⁺ in Si, in PBEsol, 512 sites on a mesh changed the nearest Si's coupling by about 20%, and a weaker one by over a factor of two. Each PAW file was tested on a few small radicals or free ions, against all-electron X2C in PySCF in the same functional, with the coupling's operator by our own code. Each isotope below has VASP's error in a for the worst test with s-like spin, and for the worst with pure p or d spin, whose a comes from polarisation alone, where there was such a test. Those errors are percentages of the all-electron HSE06 value, and a positive one lies on the side away from zero. With p or d spin, much of r²SCAN's and PBEsol's difference from HSE06 in a is this error in the core's treatment, so b and the atoms' spins compare the functionals more fairly. The field gradients weren't tested in that way. Quadrupole couplings of B, Zn, Ga, Ge and In may be somewhat off. Searching 61 defects again, with three times the random moves, found a lower state at 7 of their 183 stable charges (4%).", "definitions": "Couplings are for H = S·A·I, with the state's whole spin S, and include the sign of the isotope's magnetic moment. The isotropic part a is the contact term. The axial part b is half of the dipolar principal value of largest size, so an axial tensor has a + 2b along its axis and a − b across it. At g = 2, 28.0 MHz splits a line by 1 mT. Vzz is the electric field gradient's principal value of largest size, and η is |Vxx − Vyy|/|Vzz|. In the methods other than HSE06, b and Vzz are from the principal values whose axes lie nearest to HSE06's. An atom's spin is the net spin, in electrons, of all the space that is nearer to it than to any other atom, so a vacancy's is shared among its neighbours. The parts by angular momentum are those within its PAW sphere, which misses much of a diffuse orbital and can take in some of a neighbour's. Places are in Å from the defect's middle. They and the axes are in the Cartesian frame of the primitive cell below. A small v is a vacancy.", "structure_in_HSE06": {"in_words": "One N lies on a 6-fold site of O, with 6 Mg at 2.09 to 2.12 Å. One N lies on a 6-fold site of O, with 6 Mg at 2.09 to 2.11 Å. Those two atoms are 2.88 Å apart.", "atoms_as_element_x_y_z_spin": ["N 1.02 1.02 0.00 0.45", "N -1.02 -1.02 0.00 0.45", "Mg -1.03 -1.03 2.09 0.00", "Mg -1.03 -1.03 -2.09 0.00", "Mg 1.03 1.03 2.09 0.00", "Mg 1.03 1.03 -2.09 0.00", "Mg -1.08 1.07 0.00 0.00", "Mg 1.07 -1.07 0.00 0.00", "Mg -3.13 -1.02 0.00 0.01", "Mg -1.02 -3.13 0.00 0.01", "Mg 1.02 3.13 0.00 0.01", "Mg 3.13 1.02 0.00 0.01"]}, "spin_on_all_atoms_by_element": {"HSE06": {"Mg": 0.05, "N": 0.89, "O": 0.06}, "DD-PBE0": {"Mg": 0.04, "N": 0.91, "O": 0.05}, "r²SCAN": {"Mg": 0.05, "N": 0.88, "O": 0.07}, "PBEsol": {"Mg": 0.07, "N": 0.83, "O": 0.1}}, "isotopes": {"¹⁴N": {"I": "1", "γ/2π_MHz/T": 3.078, "Q_barn": 0.02044, "natural_abundance_percent": 99.632, "tests_on_radicals": {"with s-like spin": {"all_electron_a_in_HSE06_MHz": 127, "VASP's_error_percent": {"HSE06": 2, "r²SCAN": 13, "PBEsol": 5}}, "with pure p spin": {"all_electron_a_in_HSE06_MHz": 26.2, "VASP's_error_percent": {"HSE06": 6, "r²SCAN": 67, "PBEsol": 22}}, "VASP's_error_in_b_in_HSE06_percent": 3}}, "¹⁷O": {"I": "5/2", "γ/2π_MHz/T": -5.774, "Q_barn": -0.0256, "natural_abundance_percent": 0.038, "tests_on_radicals": {"with s-like spin": {"all_electron_a_in_HSE06_MHz": -275, "VASP's_error_percent": {"HSE06": 3, "r²SCAN": 15, "PBEsol": 6}}, "with pure p spin": {"all_electron_a_in_HSE06_MHz": -58.8, "VASP's_error_percent": {"HSE06": 5, "r²SCAN": 69, "PBEsol": 19}}, "VASP's_error_in_b_in_HSE06_percent": 2}}, "²⁵Mg": {"I": "5/2", "γ/2π_MHz/T": -2.608, "Q_barn": 0.199, "natural_abundance_percent": 10.0, "tests_on_radicals": {"with s-like spin": {"all_electron_a_in_HSE06_MHz": -177, "VASP's_error_percent": {"HSE06": 0, "r²SCAN": -6, "PBEsol": 0}}, "VASP's_error_in_b_in_HSE06_percent": 1}}}, "about_the_shells": "No symmetry was imposed on the runs. The approximate point group has those of the crystal's operations that keep the nearby atoms within 0.07 Å (0.2 Å in a flexible network, if its bonds match), and the main spins and their couplings within 15%, in HSE06 or on a mesh if one was run. Spins and tensors are averaged over it, since the supercell and its k-point often have less symmetry than the defect. Where they split like nuclei by more than that, the group found is too low. A shell is the nuclei of one element that lie about as far from the defect's middle and whose principal values match within about 5% of the largest, by symmetry or by chance. Its values are their mean, and its place, neighbours and axis are those of one of them. Only the defect's own atoms, those with the most spin and the most strongly coupled are given, and none that lies nearly as close to the defect's image in the next cell. The values are for one frozen structure, whose spin can be gathered on fewer atoms than ESR finds. A real centre that hops or tunnels between like distortions shows their average, and one on another of the host's sites may differ.", "approximate_point_group": "D2h", "shells": [{"nucleus": "¹⁴N", "count": 2, "role": "the defect's own and the one with the most spin in HSE06", "place_Å": "1.02 1.02 0.00", "neighbours": "6 Mg at 2.09 to 2.12 Å", "spin_on_each_atom": {"HSE06": 0.447, "DD-PBE0": 0.456, "r²SCAN": 0.438, "PBEsol": 0.416}, "spin_in_its_sphere_in_HSE06": {"s": 0.012, "p": 0.303}, "isotropic_a_MHz": {"HSE06": 16.3, "DD-PBE0": 18.0, "r²SCAN": 27.4, "PBEsol": 12.3}, "core's_part_of_a_in_HSE06_MHz": -21.5, "axial_b_MHz": {"HSE06": 21.5, "DD-PBE0": 22.0, "r²SCAN": 21.4, "PBEsol": 19.4}, "principal_values_in_HSE06_MHz": [59.4, -5.34, -5.12], "axis_of_b_in_HSE06": "0.71 0.71 0.00", "quadrupole_coupling_eQVzz/h_MHz": {"HSE06": 3.87, "DD-PBE0": 3.96, "r²SCAN": 3.77, "PBEsol": 3.49}, "η_in_HSE06": 0.04}, {"nucleus": "¹⁷O", "count": 2, "place_Å": "-3.15 -3.15 0.00", "from_the_nearest_atom_with_the_most_spin_Å": 3.01, "neighbours": "6 Mg at 2.10 to 2.13 Å", "spin_on_each_atom": {"HSE06": 0.019, "DD-PBE0": 0.018, "r²SCAN": 0.021, "PBEsol": 0.025}, "spin_in_its_sphere_in_HSE06": {"s": 0.001, "p": 0.016}, "isotropic_a_MHz": {"HSE06": -6.63, "DD-PBE0": -6.78, "r²SCAN": -8.29, "PBEsol": -6.08}, "core's_part_of_a_in_HSE06_MHz": 2.65, "axial_b_MHz": {"HSE06": -3.37, "DD-PBE0": -3.19, "r²SCAN": -3.79, "PBEsol": -4.09}, "principal_values_in_HSE06_MHz": [-13.4, -3.27, -3.25], "axis_of_b_in_HSE06": "0.71 0.71 0.00", "quadrupole_coupling_eQVzz/h_MHz": {"HSE06": -0.21, "DD-PBE0": -0.19, "r²SCAN": -0.24, "PBEsol": -0.29}, "η_in_HSE06": 0.06}, {"nucleus": "²⁵Mg", "count": 2, "place_Å": "-1.08 1.07 0.00", "from_the_nearest_atom_with_the_most_spin_Å": 2.09, "neighbours": "2 N at 2.09 to 2.10 Å and 4 O at 2.11 to 2.16 Å", "spin_on_each_atom": {"HSE06": -0.001, "DD-PBE0": -0.003, "r²SCAN": 0.002, "PBEsol": 0.006}, "spin_in_its_sphere_in_HSE06": {"s": -0.004, "p": 0.001, "d": 0.003}, "isotropic_a_MHz": {"HSE06": 10.4, "DD-PBE0": 12.0, "r²SCAN": 7.65, "PBEsol": 5.78}, "axial_b_MHz": {"HSE06": -0.82, "DD-PBE0": -0.86, "r²SCAN": -0.78, "PBEsol": -0.7}, "principal_values_in_HSE06_MHz": [11.2, 11.2, 8.77], "axis_of_b_in_HSE06": "0.71 0.71 0.00", "quadrupole_coupling_eQVzz/h_MHz": {"HSE06": 7.23, "DD-PBE0": 7.26, "r²SCAN": 7.47, "PBEsol": 6.74}, "η_in_HSE06": 0.43}, {"nucleus": "²⁵Mg", "count": 4, "place_Å": "3.13 1.02 0.00", "from_the_nearest_atom_with_the_most_spin_Å": 2.12, "neighbours": "5 O at 2.11 to 2.13 Å and 1 N at 2.12 Å", "spin_on_each_atom": {"HSE06": 0.015, "DD-PBE0": 0.014, "r²SCAN": 0.014, "PBEsol": 0.015}, "spin_in_its_sphere_in_HSE06": {"s": 0.001, "p": 0.003, "d": 0.002}, "isotropic_a_MHz": {"HSE06": -2.92, "DD-PBE0": -2.87, "r²SCAN": -2.8, "PBEsol": -3.25}, "axial_b_MHz": {"HSE06": -0.83, "DD-PBE0": -0.83, "r²SCAN": -0.83, "PBEsol": -0.78}, "principal_values_in_HSE06_MHz": [-4.58, -2.1, -2.1], "axis_of_b_in_HSE06": "0.99 -0.16 0.00", "quadrupole_coupling_eQVzz/h_MHz": {"HSE06": -3.95, "DD-PBE0": -3.95, "r²SCAN": -4.17, "PBEsol": -3.83}, "η_in_HSE06": 0.01}, {"nucleus": "¹⁷O", "count": 4, "place_Å": "1.08 -1.08 2.16", "from_the_nearest_atom_with_the_most_spin_Å": 3.02, "neighbours": "6 Mg at 2.05 to 2.16 Å", "spin_on_each_atom": {"HSE06": -0.002, "DD-PBE0": -0.002, "r²SCAN": -0.001, "PBEsol": 0.0}, "spin_in_its_sphere_in_HSE06": {"p": -0.001}, "isotropic_a_MHz": {"HSE06": 3.6, "DD-PBE0": 4.1, "r²SCAN": 3.15, "PBEsol": 2.42}, "core's_part_of_a_in_HSE06_MHz": -0.05, "axial_b_MHz": {"HSE06": -0.31, "DD-PBE0": -0.3, "r²SCAN": -0.36, "PBEsol": -0.41}, "principal_values_in_HSE06_MHz": [3.96, 3.86, 2.98], "axis_of_b_in_HSE06": "0.71 0.71 0.00", "quadrupole_coupling_eQVzz/h_MHz": {"HSE06": 0.57, "DD-PBE0": 0.58, "r²SCAN": 0.59, "PBEsol": 0.57}, "η_in_HSE06": 0.64}, {"nucleus": "²⁵Mg", "count": 4, "place_Å": "1.03 1.03 -2.09", "from_the_nearest_atom_with_the_most_spin_Å": 2.09, "neighbours": "1 N at 2.09 Å and 5 O at 2.12 to 2.14 Å", "spin_on_each_atom": {"HSE06": -0.002, "DD-PBE0": -0.002, "r²SCAN": -0.002, "PBEsol": -0.001}, "spin_in_its_sphere_in_HSE06": {"s": -0.001, "p": -0.001}, "isotropic_a_MHz": {"HSE06": 2.17, "DD-PBE0": 2.28, "r²SCAN": 2.13, "PBEsol": 2.07}, "axial_b_MHz": {"HSE06": -0.11, "DD-PBE0": -0.11, "r²SCAN": -0.1, "PBEsol": -0.12}, "principal_values_in_HSE06_MHz": [2.38, 2.2, 1.95], "axis_of_b_in_HSE06": "-0.19 -0.19 0.96", "quadrupole_coupling_eQVzz/h_MHz": {"HSE06": -7.36, "DD-PBE0": -7.37, "r²SCAN": -7.6, "PBEsol": -7.04}, "η_in_HSE06": 0.15}, {"nucleus": "¹⁷O", "count": 8, "place_Å": "3.18 1.05 -2.12", "from_the_nearest_atom_with_the_most_spin_Å": 3.02, "neighbours": "6 Mg at 2.08 to 2.14 Å", "spin_on_each_atom": {"HSE06": 0.003, "DD-PBE0": 0.003, "r²SCAN": 0.004, "PBEsol": 0.005}, "spin_in_its_sphere_in_HSE06": {"p": 0.003}, "isotropic_a_MHz": {"HSE06": -0.47, "DD-PBE0": -0.45, "r²SCAN": -0.71, "PBEsol": -0.41}, "core's_part_of_a_in_HSE06_MHz": 0.52, "axial_b_MHz": {"HSE06": -0.83, "DD-PBE0": -0.78, "r²SCAN": -0.94, "PBEsol": -1.04}, "principal_values_in_HSE06_MHz": [-2.14, 0.37, 0.35], "axis_of_b_in_HSE06": "-0.67 0.06 0.74", "quadrupole_coupling_eQVzz/h_MHz": {"HSE06": 0.21, "DD-PBE0": 0.22, "r²SCAN": 0.21, "PBEsol": 0.19}, "η_in_HSE06": 0.56}, {"nucleus": "¹⁷O", "count": 4, "place_Å": "3.19 -1.09 0.00", "from_the_nearest_atom_with_the_most_spin_Å": 3.02, "neighbours": "6 Mg at 2.07 to 2.11 Å", "spin_on_each_atom": {"HSE06": -0.001, "DD-PBE0": -0.001, "r²SCAN": -0.001, "PBEsol": -0.001}, "spin_in_its_sphere_in_HSE06": {"p": -0.001}, "isotropic_a_MHz": {"HSE06": 1.08, "DD-PBE0": 1.14, "r²SCAN": 1.27, "PBEsol": 1.06}, "core's_part_of_a_in_HSE06_MHz": -0.1, "axial_b_MHz": {"HSE06": -0.09, "DD-PBE0": -0.09, "r²SCAN": -0.07, "PBEsol": -0.1}, "principal_values_in_HSE06_MHz": [1.21, 1.14, 0.9], "axis_of_b_in_HSE06": "0.90 -0.43 0.00", "quadrupole_coupling_eQVzz/h_MHz": {"HSE06": 0.41, "DD-PBE0": 0.41, "r²SCAN": 0.43, "PBEsol": 0.42}, "η_in_HSE06": 0.29}], "agreement_between_methods": {"about": "Each is against HSE06. The overlap is 1 − Σ|s − s′|/Σ(|s| + |s′|) over all atoms, and is 1 where their spins are the same. The counts and the mean are over the shells above that have a principal value of 5 MHz or more in HSE06, and the mean is of the changes' sizes, in the principal value whose axis lies nearest to that of HSE06's largest.", "DD-PBE0": {"overlap_of_the_atoms'_spins": 0.98, "shells_with_the_same_sign_of_a": "3 of 3", "same_strongest_shell": true, "mean_change_in_the_largest_principal_value_percent": 6}, "r²SCAN": {"overlap_of_the_atoms'_spins": 0.98, "shells_with_the_same_sign_of_a": "3 of 3", "same_strongest_shell": true, "mean_change_in_the_largest_principal_value_percent": 21}, "PBEsol": {"overlap_of_the_atoms'_spins": 0.94, "shells_with_the_same_sign_of_a": "3 of 3", "same_strongest_shell": true, "mean_change_in_the_largest_principal_value_percent": 20}}, "host_crystal": {"space_group": "Fm-3m", "primitive_cell_Å": ["2.1019 -2.1019 0.0000", "-2.1019 0.0000 -2.1019", "2.1019 2.1019 0.0000"], "supercell_matrix": [[1, 4, 5], [-1, -2, 3], [3, -2, -1]], "nearest_image_Å": 12.6}, "run_times": ["a rough start in PBEsol or PBEsol+U, an HSE06 relaxation, and the couplings in HSE06 and then in the three other methods, in VASP (160 atoms): 2,614 s on 16 vCPUs (Intel Xeon)."]}